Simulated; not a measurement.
{"material": "amorphous SiO₂/largely crystalline HfO₂ with an oxide layer of 75% La and 25% Tl", "family": "dipole layers between amorphous silica and largely crystalline hafnia", "design": {"dopant": "Tl", "codopant": "La", "share": 75}, "added_cations_1e14_per_cm2": {"La": 5.44, "Tl": 1.81}, "method": "Learned potentials made this structure. NEP89 quenched the two films, and PET-MAD relaxed them, and then, with every mass set to 25 u, melted the middle of the stack at 5000 K, held it at 3200 K for 4.5 ps, cooled it to 1400 K in 9 ps and then to 100 K, and relaxed it. r²SCAN at 500 eV (PAW, Γ point, dipole correction) then relaxed it for up to 12 steps, towards 0.12 eV/Å. Atoms tagged 0 stayed where the potentials put them, and those tagged 2 moved as one body. The undoped stacks' and crystalline oxides' values were calculated beforehand in the DFT code, with the same PAW files. A threshold shift is the vacuum step of a blank, which is the same stack with a layer of HfO₂, less this stack's.", "check_against_measurements": "This method missed its check: for six elements, differences between mean shifts were 0.32 V off, where 0.25 was allowed and predicting no change gives 0.44. That supports a large change's direction, and not its size. The other quantities are unchecked. No measured shift was compared for Tl.", "limits": "There is no silicon channel, gate metal or fixed charge, and the layer was put at the interface by hand. The potentials have no explicit long-range electrostatics. PET-MAD's energies favour large dipoles more than r²SCAN's do, so it probably exaggerates differences between layers. The slab's free faces can set its gap. The melt's height is fixed by an assumed volume for each oxide, which the added thickness mostly repeats.", "note": "This is one small glass. Its step scatters from glass to glass by 0.6 to 1.2 V, depending on the layer, so only the mean of many is a prediction. A state's shares are as the DFT code divides it among the atoms, and another division would give other shares.", "zero_of_the_shifts": "The blank only adds HfO₂ to HfO₂, which should shift nothing, yet its vacuum step lies 0.26 ± 0.05 V from that of the stack with no layer, for an unknown cause. So the zero of these shifts is unsure by about that much, and those from the blank were mostly more negative than the measured ones.", "threshold_shift_of_all_cells_V": {"mean": -0.825, "standard_error": 0.069, "cells": 127, "mean_from_the_stack_with_no_layer": -0.556}, "r2SCAN": {"vacuum_step_hafnia_less_silica_eV": -1.327, "slab_gap_eV": 3.885, "highest_filled_state_shares": {"O": 0.61, "Si": 0.0, "Hf": 0.03, "La": 0.01, "Tl": 0.34}, "lowest_empty_state_shares": {"O": 0.34, "Si": 0.01, "Hf": 0.15, "La": 0.18, "Tl": 0.32}, "threshold_shift_V": -0.298, "largest_force_left_eV_per_angstrom": 0.053, "dopants": {"La": {"effective_coordination_number": 5.92, "oxygen_bond_angstrom": 2.453, "share_of_its_oxygens_on_Si": 0.48, "share_of_its_oxygens_on_Hf": 0.56}, "Tl": {"effective_coordination_number": 3.96, "oxygen_bond_angstrom": 2.685, "share_of_its_oxygens_on_Si": 0.33, "share_of_its_oxygens_on_Hf": 0.78}}, "Si_O_Si_bridges": 42, "oxygens_on_one_Si": 12, "O_O_bonds": 0}, "structure_from_the_learned_potentials": {"cell_angstrom": [10.5, 10.5, 30.0], "elements": "O Si O O O O O O O O O O O Si Si Si O O Si Si O O O O Si Si O Si Si O Si O Si O O O O Si O Si Si O O O Si O O O O O Si O O O O O O O Si O Si O Si O O Si Si Si Si O O O O Hf O O O Hf O O O Hf O O Hf O O Hf Hf O O Hf O O O O Hf O O O O Hf Hf O Hf O Hf Hf O Hf O O O Hf O O Hf O O Hf O O O Hf Hf O Hf O O O O Hf Hf O O Hf O O O O O Hf O O O La La La O O O Tl O O La O O O O Tl La La", "tags": "100110001110111100110010000011100110110001111101011010011110000111001100121121222111221122211111122121222221211212221121221121112212211221112221111111111111111111", "positions_angstrom": [[9.23, 9.332, 13.164], [8.002, 7.991, 6.336], [7.133, 3.147, 7.707], [7.836, 6.628, 9.749], [1.014, 5.899, 10.963], [8.863, 3.274, 5.799], [6.727, 7.056, 5.949], [1.797, 2.548, 8.786], [0.251, 4.187, 12.759], [4.782, 6.276, 13.22], [3.646, 7.235, 15.372], [3.029, 1.208, 6.872], [0.656, 9.837, 11.637], [3.459, 8.895, 15.39], [0.329, 2.614, 12.383], [3.512, 6.002, 14.241], [7.755, 9.486, 5.674], [6.931, 1.698, 5.45], [4.573, 5.459, 11.776], [2.281, 0.382, 17.143], [6.109, 5.636, 8.082], [7.339, 0.576, 7.81], [0.165, 2.327, 10.792], [2.779, 5.827, 8.687], [5.842, 5.8, 6.495], [6.678, 1.872, 8.577], [9.803, 2.257, 8.254], [6.895, 0.259, 6.251], [4.692, 9.361, 9.928], [6.436, 1.464, 12.719], [0.726, 5.731, 12.575], [10.271, 7.116, 8.467], [10.006, 3.238, 6.936], [3.422, 0.711, 18.257], [8.401, 0.26, 11.212], [5.298, 10.439, 6.254], [5.828, 5.482, 10.759], [6.888, 0.875, 11.28], [10.113, 4.796, 7.382], [2.876, 5.554, 7.088], [8.895, 7.682, 9.125], [6.975, 2.046, 10.137], [9.636, 1.862, 13.164], [2.707, 9.428, 14.108], [9.47, 9.614, 11.597], [3.304, 9.776, 10.784], [8.03, 8.326, 7.92], [3.466, 6.406, 11.064], [1.516, 6.285, 6.503], [2.504, 9.23, 16.762], [1.714, 9.609, 10.358], [4.183, 9.732, 8.419], [5.839, 10.249, 10.663], [0.881, 2.665, 6.287], [4.234, 6.1, 6.364], [9.34, 8.567, 10.382], [2.088, 5.946, 13.494], [1.783, 8.092, 9.786], [2.22, 6.544, 10.064], [3.01, 3.944, 6.894], [10.464, 6.344, 7.043], [6.355, 4.455, 5.679], [4.367, 0.51, 7.457], [1.726, 2.013, 13.0], [0.992, 0.195, 9.335], [6.237, 6.445, 9.524], [2.219, 2.569, 7.206], [7.271, 3.165, 6.094], [0.49, 1.783, 9.322], [5.364, 7.859, 9.704], [9.401, 7.14, 6.037], [5.075, 1.674, 8.36], [7.465, 0.402, 16.394], [9.195, 9.973, 24.122], [4.095, 9.836, 20.768], [7.492, 4.579, 20.739], [5.695, 8.51, 22.729], [9.052, 0.509, 20.389], [2.195, 0.733, 22.542], [2.196, 3.258, 22.731], [7.446, 0.767, 24.498], [8.66, 5.647, 17.212], [2.384, 1.257, 15.799], [9.027, 6.871, 18.929], [7.444, 7.391, 23.019], [3.944, 6.018, 24.49], [8.804, 1.645, 18.755], [7.358, 8.278, 19.152], [2.196, 9.975, 24.124], [3.946, 8.825, 24.55], [9.193, 0.727, 22.539], [9.435, 5.573, 20.453], [7.452, 1.868, 20.902], [7.522, 4.65, 15.868], [10.0, 9.344, 16.005], [7.286, 7.189, 20.833], [9.37, 0.444, 17.143], [3.946, 0.767, 24.494], [2.196, 8.508, 22.731], [9.75, 1.819, 15.8], [5.696, 5.984, 22.537], [3.868, 8.404, 19.356], [3.945, 2.142, 23.023], [9.195, 3.253, 22.734], [5.696, 4.727, 24.119], [7.442, 3.577, 24.549], [3.944, 7.394, 23.02], [2.186, 5.803, 20.462], [7.444, 8.825, 24.546], [5.7, 5.696, 20.416], [4.854, 9.582, 15.815], [0.447, 3.574, 24.549], [2.53, 6.838, 18.735], [5.696, 9.976, 24.122], [9.197, 8.504, 22.731], [0.443, 6.015, 24.499], [7.451, 3.168, 19.268], [1.982, 9.265, 19.613], [9.199, 5.977, 22.538], [2.357, 0.551, 20.423], [2.19, 5.982, 22.54], [3.946, 3.577, 24.548], [3.929, 4.716, 20.428], [5.589, 0.587, 16.959], [0.445, 7.388, 23.024], [6.098, 4.554, 18.58], [5.661, 0.545, 20.378], [9.017, 4.304, 18.648], [0.446, 8.824, 24.55], [7.445, 6.018, 24.49], [5.504, 7.081, 18.879], [2.195, 4.726, 24.122], [7.444, 2.14, 23.024], [0.649, 4.57, 20.269], [3.932, 1.846, 20.819], [0.446, 2.139, 23.023], [5.695, 3.259, 22.728], [7.364, 7.225, 16.986], [5.654, 9.602, 18.668], [0.461, 1.246, 20.767], [5.698, 0.733, 22.542], [9.196, 4.725, 24.122], [0.443, 0.765, 24.494], [0.434, 7.06, 20.877], [9.134, 9.537, 18.852], [5.474, 5.749, 16.7], [0.546, 8.103, 18.113], [0.712, 0.13, 14.159], [7.337, 9.831, 20.575], [0.845, 0.471, 17.859], [10.103, 6.673, 13.193], [3.655, 3.316, 18.497], [5.954, 1.774, 18.697], [10.174, 6.466, 16.349], [8.859, 7.708, 14.714], [4.192, 3.965, 12.21], [3.954, 7.198, 20.94], [3.847, 4.672, 15.107], [5.463, 2.048, 15.608], [1.008, 3.614, 15.998], [7.761, 2.309, 14.639], [4.008, 2.359, 13.744]]}, "structure_after_r2SCAN": {"cell_angstrom": [10.5, 10.5, 30.0], "elements": "O Si O O O O O O O O O O O Si Si Si O O Si Si O O O O Si Si O Si Si O Si O Si O O O O Si O Si Si O O O Si O O O O O Si O O O O O O O Si O Si O Si O O Si Si Si Si O O O O Hf O O O Hf O O O Hf O O Hf O O Hf Hf O O Hf O O O O Hf O O O O Hf Hf O Hf O Hf Hf O Hf O O O Hf O O Hf O O Hf O O O Hf Hf O Hf O O O O Hf Hf O O Hf O O O O O Hf O O O La La La O O O Tl O O La O O O O Tl La La", "tags": "100110001110111100110010000011100110110001111101011010011110000111001100121121222111221122211111122121222221211212221121221121112212211221112221111111111111111111", "positions_angstrom": [[9.228, 9.155, 13.139], [8.002, 7.991, 6.336], [7.133, 3.147, 7.707], [7.833, 6.637, 9.76], [1.082, 5.642, 10.91], [8.863, 3.274, 5.799], [6.727, 7.056, 5.949], [1.797, 2.548, 8.786], [0.298, 3.895, 12.726], [4.841, 5.862, 13.17], [3.738, 6.634, 15.35], [3.029, 1.208, 6.872], [0.652, 9.784, 11.591], [3.557, 8.285, 15.228], [0.44, 2.33, 12.368], [3.574, 5.504, 14.149], [7.755, 9.486, 5.674], [6.931, 1.698, 5.45], [4.582, 5.211, 11.662], [2.451, -0.272, 17.022], [6.109, 5.636, 8.082], [7.339, 0.576, 7.81], [0.202, 2.132, 10.775], [2.779, 5.827, 8.687], [5.842, 5.8, 6.495], [6.678, 1.872, 8.577], [9.803, 2.257, 8.254], [6.895, 0.259, 6.251], [4.679, 9.299, 9.906], [6.411, 1.314, 12.663], [0.792, 5.419, 12.51], [10.271, 7.116, 8.467], [10.006, 3.238, 6.936], [3.64, -0.023, 18.105], [8.388, 0.183, 11.213], [5.298, 10.439, 6.254], [5.862, 5.366, 10.695], [6.887, 0.785, 11.216], [10.113, 4.796, 7.382], [2.876, 5.554, 7.088], [8.895, 7.682, 9.125], [6.99, 2.001, 10.134], [9.791, 1.516, 13.134], [2.754, 8.762, 13.956], [9.468, 9.555, 11.605], [3.293, 9.713, 10.759], [8.03, 8.326, 7.92], [3.509, 6.283, 11.073], [1.516, 6.285, 6.503], [2.642, 8.605, 16.607], [1.707, 9.533, 10.319], [4.183, 9.732, 8.419], [5.836, 10.182, 10.616], [0.881, 2.665, 6.287], [4.234, 6.1, 6.364], [9.361, 8.553, 10.363], [2.145, 5.558, 13.441], [1.766, 7.981, 9.87], [2.244, 6.437, 10.097], [3.01, 3.944, 6.894], [10.464, 6.344, 7.043], [6.355, 4.455, 5.679], [4.367, 0.51, 7.457], [1.856, 1.726, 12.939], [1.036, 0.115, 9.255], [6.243, 6.411, 9.523], [2.219, 2.569, 7.206], [7.271, 3.165, 6.094], [0.511, 1.708, 9.275], [5.338, 7.799, 9.7], [9.401, 7.14, 6.037], [5.075, 1.674, 8.36], [7.669, -0.304, 16.228], [9.383, 9.086, 23.899], [4.267, 9.018, 20.556], [7.689, 3.765, 20.535], [5.882, 7.622, 22.506], [9.233, -0.289, 20.199], [2.383, -0.155, 22.319], [2.383, 2.37, 22.507], [7.633, -0.121, 24.275], [8.818, 4.96, 16.964], [2.547, 0.643, 15.703], [9.204, 6.114, 18.695], [7.632, 6.504, 22.795], [4.131, 5.13, 24.266], [9.026, 0.918, 18.619], [7.532, 7.508, 18.947], [2.383, 9.087, 23.9], [4.134, 7.938, 24.326], [9.381, -0.16, 22.316], [9.618, 4.778, 20.203], [7.623, 1.043, 20.692], [7.633, 3.936, 15.675], [10.277, 8.738, 15.871], [7.472, 6.358, 20.6], [9.568, -0.221, 17.01], [4.133, -0.12, 24.27], [2.383, 7.62, 22.508], [9.968, 1.188, 15.733], [5.883, 5.096, 22.314], [4.045, 7.606, 19.154], [4.132, 1.255, 22.8], [9.382, 2.365, 22.51], [5.883, 3.839, 23.896], [7.63, 2.69, 24.325], [4.131, 6.506, 22.797], [2.368, 4.974, 20.221], [7.632, 7.938, 24.322], [5.871, 4.885, 20.193], [4.973, 8.973, 15.569], [0.634, 2.687, 24.325], [2.713, 6.039, 18.505], [5.884, 9.088, 23.899], [9.384, 7.617, 22.507], [0.63, 5.128, 24.275], [7.639, 2.398, 19.072], [2.164, 8.468, 19.397], [9.386, 5.089, 22.314], [2.526, -0.243, 20.192], [2.377, 5.094, 22.316], [4.133, 2.689, 24.325], [4.107, 3.897, 20.211], [5.773, -0.1, 16.752], [0.632, 6.5, 22.8], [6.257, 3.77, 18.377], [5.831, -0.265, 20.158], [9.163, 3.559, 18.367], [0.633, 7.936, 24.327], [7.632, 5.131, 24.267], [5.684, 6.291, 18.656], [2.382, 3.838, 23.898], [7.632, 1.252, 22.801], [0.824, 3.765, 19.967], [4.12, 1.02, 20.616], [0.633, 1.252, 22.799], [5.882, 2.372, 22.505], [7.534, 6.545, 16.738], [5.824, 8.821, 18.449], [0.638, 0.462, 20.609], [5.885, -0.154, 22.318], [9.383, 3.837, 23.899], [0.63, -0.123, 24.271], [0.618, 6.219, 20.653], [9.329, 8.78, 18.643], [5.62, 5.024, 16.518], [0.738, 7.356, 17.876], [0.912, -0.282, 14.072], [7.518, 9.017, 20.359], [1.049, -0.159, 17.799], [10.181, 6.419, 13.045], [3.875, 2.531, 18.26], [6.147, 1.009, 18.508], [10.298, 5.803, 16.101], [8.956, 7.343, 14.606], [4.168, 3.695, 11.959], [4.144, 6.365, 20.714], [3.928, 4.11, 14.913], [5.614, 1.434, 15.523], [1.2, 3.013, 16.11], [7.926, 1.744, 14.583], [4.155, 2.05, 13.549]]}, "run_times": ["melt and quench of 2 cells with the learned potential PET-MAD, 64 runs (162 atoms): 4,202 to 8,250 s each on 4 vCPUs (AMD EPYC).", "r²SCAN relaxation, 127 runs (162 atoms): 141 to 1,299 s each on 16 vCPUs (AMD EPYC, Intel Xeon).", "HSE06 single point, 4 runs (162 atoms): 503 to 770 s each on 16 vCPUs (AMD EPYC, Intel Xeon)."]}